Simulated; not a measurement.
{"formula": "NaTl(BH4)2", "space_group": "R-3m", "property": "spin–orbit splittings at the band edges", "method": {"name": "r²SCAN with spin–orbit coupling", "program": "dft", "known_error": "In our tests on 11 semiconductors with no atom heavier than tellurium, r²SCAN's split-off energies were typically 5% under the measured ones (in Carrier and Wei, arXiv:cond-mat/0403409), while its gaps are usually too narrow, and its spin splittings have had only one test against measurement (Sakano et al., arXiv:1205.3005)."}, "notes": ["The bands, and so the gap, were made self-consistent with spin–orbit coupling, with no atom moved.", "The crystal has an inversion, which with time reversal keeps every level twofold, so no band's spins are split.", "Coordinates of k are in the reciprocal axes of the conventional cell.", "The remaining notes are on the crystal's structure and ground state.", "The gap in r²SCAN is typically 20 to 30% too narrow, by our tests.", "With spin–orbit coupling a gap in r²SCAN is usually too narrow, so it needn't be nearer the real one than the gap without."], "structure": {"cell": {"a": 4.633, "c": 20.816}, "sites": [["Na", "3a", 0, 0, 0], ["Tl", "3b", 0, 0, 0.5], ["B", "6c", 0, 0, 0.2652], ["H", "6c", 0, 0, 0.3237], ["H", "18h", 0.1434, 0.8566, 0.7553]], "relaxed_in": "r²SCAN", "starting_structure": "a calculated one, made by putting other elements into a structure from the Materials Project or the Crystallography Open Database and relaxing it with the learned potential PET-OMat"}, "values": {"r²SCAN_gap_without_the_coupling_eV": 4.4, "r²SCAN_gap_with_the_coupling_eV": 4.13, "valence_top_at": "zone-boundary point k = (0, 0, 1.5)", "conduction_bottom_at": "zone-boundary point k = (0, 0.5, 1)", "valence_spin_splitting_meV": 0, "valence_spin_splitting_coefficient_α_eV_Å": 0, "conduction_spin_splitting_meV": 0, "conduction_spin_splitting_coefficient_α_eV_Å": 0}, "ground_state": {"method": "r²SCAN", "program": "dft", "energy_above_hull_meV_per_atom": 5, "magnetic_order": "none"}, "notes_on_the_results": {"notes": ["Without the coupling, neither edge is a threefold level that lies clear of the other bands, so no split-off energy is given."]}, "run_times": {"this_property": ["r²SCAN+SOC single point with band energies (12 atoms, 108 k-points, with a search for the band edges over many further k-points): 4 s on 16 vCPUs (Intel Xeon)."]}}